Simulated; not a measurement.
{"subject": "Diffusion of Ir along the coincidence interface of Cu(111) with Ru(0001)", "series": ["Solutes and the host's own atoms diffusing along the coincidence interface of Cu(111) with Ru(0001), in which the moving element changes", "Diffusion of Ir along interfaces of Cu (fcc), in which the liner or cap changes"], "method": "Plane-wave PAW r²SCAN, at a cutoff of 570 eV, with no spin–orbit coupling, zero-point energy, tunnelling or entropy. The periodic cell has 417 sites and one defect, 15.8 Å from its images. Its size is fixed, as are the atoms at its second interface, 14.7 Å away through the Cu and 8.7 Å on the other side. The perfect crystal's cell has 108 sites, and meshes that are about as dense. A learned potential proposed the defect's forms and the hops between them, some of several atoms at once, from 4.5 Å into the Cu, where heights are negative, to 1.0 Å beyond the interface. The guest wasn't tried on the sites of the Ru or inside that, where it may lie lower. An optimiser of ours then relaxed on r²SCAN's forces the forms that might be lowest, and the forms and saddles of the lowest routes, aiming at 0.03 eV/Å, on 2 k-points and with a Gaussian smearing of 0.25 eV. Those runs had no spin. It passed by those of the host's hops that the potential, corrected by the case's DFT results, put about 0.3 eV or more under their route's top. Hops in which atoms pass from site to site in a ring round the cell were left out. Each relaxed hop was traced from end to end, in steps that move no atom by more than about 1 Å, so a short one may have no points but its ends and its top. No frequencies were calculated. Each energy is a single point on 12 k-points, with a search for lower electronic states, extrapolated from a smearing of 0.15 eV. There the program solves a few k-points and interpolates to the rest, and the search's trials take a coarser mesh. The other methods are such single points on r²SCAN's deciding structures, on 12 k-points, scaled to their own volume of Cu: PBEsol (360 eV, lengths × 0.9964) and RPBE (360 eV, lengths × 1.0269). Lengths, charges and moments are r²SCAN's. A route is a chain of hops that carries Ir on without end, at least partly along the named direction, and its migration barrier is its highest point over that defect's lowest form. A guest and its vacancy or extra atom travel together, within about half the cell's width, so routes on which they part are left out. Each activation energy counts from the lowest state in its own cell, so where the interface binds the mover it can have a higher one than the crystal and still carry more. An activation energy adds the cost of forming that defect from the lowest state of Ir in the same cell, with the host's atoms taken from or given to the perfect crystal.", "known_errors": "In random cases without a gap, a second search, twice as hard and on another potential, changed the easiest direction's value by 0.03 eV on average (2% of the mean value), and by over 0.1 eV in 4 of 32, and the other direction's by 0.02 eV on average (1% of the mean value), and by over 0.1 eV in 3 of 32. In tests, mostly of metals' grain boundaries, a new search in a cell of about twice the area changed the easiest direction's value by 0.15 eV on average (8% of the mean value), and by over 0.1 eV in 7 of 12, and the other direction's by 0.13 eV on average (6% of the mean value), and by over 0.1 eV in 3 of 11. One ordered boundary or interface at 0 K isn't a real one, which is more disordered and has many routes.", "lab_check": "This sort missed its lab check, of activation energies along wires' interfaces. Differences between liners or caps were off by 0.39 eV, or 128% of their measured size. Real liners and caps are often amorphous, and ours are crystals.", "clean_interface": {"method": "r²SCAN", "surface_cells_of_wire_and_partner": [13, 12], "angle_between_their_shortest_lattice_vectors_deg": 16.1, "wire_strain_percent": 0, "partner_principal_strains_percent": [-2.7, -2.7], "wire_thickness_A": 14.7, "partner_thickness_A": 8.7, "wire_atoms_in_a_full_layer": 13, "wire_atoms_added_at_the_interface": 0, "wires_outer_layers": [{"atoms": 13, "spacing_from_the_partners_first_layer_A": 2.29}], "pairs_across_the_interface": {"Cu-Ru": {"shortest_A": 2.47, "within_3.34_A": {"pairs_per_nm2": 58.4, "mean_A": 2.85}}}, "work_of_separation_J_m2": 3.27, "work_of_parting_one_layer_within_the_wire_J_m2": 3.22, "found_by": "learned potentials' searches over translations and the number of the wire's atoms, with the lowest forms relaxed in r²SCAN. The orientation and termination were chosen, and the interface was kept sharp."}, "doubts": ["This cell has three times the area of our usual one for this interface, in which a defect can join its own image, so other movers' values in that one aren't strictly comparable."], "in_the_perfect_crystal": [{"defect": "Ir on a site", "searched": {"PET-MAD": {"starts": 5, "forms": 1}, "r²SCAN": {"forms": 1}}, "forms": [{"form": "A", "Ir": {"neighbours_A": {"Cu": [2.56, 2.56, 2.56, 2.56, 2.56, 2.56, 2.56, 2.56, 2.56, 2.56, 2.56, 2.56]}, "next_atom_beyond_those_A": 3.58, "Voronoi_volume_A3": 11.9, "from_the_nearest_Cu_site_A": 0.0, "Bader_charge_e": -0.68}, "over_the_lowest_form_eV": {"r²SCAN": 0.0}}], "lowest_form_over_the_lowest_state_of_Ir_here_eV": {"r²SCAN": 0.0, "PBEsol": 0.0, "RPBE": 0.0}}, {"defect": "Ir in place of Cu, with one Cu vacancy", "searched": {"PET-MAD": {"starts": 20, "forms": 6, "paths": 9}, "r²SCAN": {"forms": 6, "paths": 1}}, "forms": [{"form": "A", "Ir": {"neighbours_A": {"Cu": [2.55, 2.55, 2.55, 2.55, 2.56, 2.56, 2.56, 2.56, 2.56, 2.57, 2.57, 2.57]}, "next_atom_beyond_those_A": 3.58, "Voronoi_volume_A3": 11.8, "from_the_nearest_Cu_site_A": 0.01, "Bader_charge_e": -0.69}, "emptiest_Cu_site_before_it_was_emptied": {"neighbours_A": {"Cu": [2.53, 2.53, 2.53, 2.53, 2.53, 2.53, 2.53, 2.53, 2.53, 2.53, 2.53, 2.53]}, "next_atom_beyond_those_A": 3.58, "Voronoi_volume_A3": 11.4}, "nearest_atom_to_that_site_now_A": 2.49, "Ir_to_that_A": 3.56, "over_the_lowest_form_eV": {"r²SCAN": 0.0}}, {"form": "B", "Ir": {"neighbours_A": {"Cu": [2.56, 2.56, 2.56, 2.56, 2.56, 2.56, 2.56, 2.56, 2.57, 2.57, 2.57, 2.57]}, "next_atom_beyond_those_A": 3.58, "Voronoi_volume_A3": 11.9, "from_the_nearest_Cu_site_A": 0.01, "Bader_charge_e": -0.68}, "emptiest_Cu_site_before_it_was_emptied": {"neighbours_A": {"Cu": [2.53, 2.53, 2.53, 2.53, 2.53, 2.53, 2.53, 2.53, 2.53, 2.53, 2.53, 2.53]}, "next_atom_beyond_those_A": 3.58, "Voronoi_volume_A3": 11.4}, "nearest_atom_to_that_site_now_A": 2.48, "Ir_to_that_A": 6.68, "over_the_lowest_form_eV": {"r²SCAN": 0.03}}, {"form": "C", "Ir": {"neighbours_A": {"Cu": [2.55, 2.55, 2.56, 2.56, 2.56, 2.56, 2.56, 2.56, 2.56, 2.56, 2.57, 2.57]}, "next_atom_beyond_those_A": 3.57, "Voronoi_volume_A3": 11.9, "from_the_nearest_Cu_site_A": 0.01, "Bader_charge_e": -0.68}, "emptiest_Cu_site_before_it_was_emptied": {"neighbours_A": {"Cu": [2.53, 2.53, 2.53, 2.53, 2.53, 2.53, 2.53, 2.53, 2.53, 2.53, 2.53, 2.53]}, "next_atom_beyond_those_A": 3.58, "Voronoi_volume_A3": 11.4}, "nearest_atom_to_that_site_now_A": 2.49, "Ir_to_that_A": 5.65, "over_the_lowest_form_eV": {"r²SCAN": 0.07}}, {"form": "D", "Ir": {"neighbours_A": {"Cu": [2.52, 2.53, 2.53, 2.53, 2.55, 2.55, 2.57, 2.57, 2.58, 2.58, 2.58]}, "next_atom_beyond_those_A": 3.52, "Voronoi_volume_A3": 12.7, "from_the_nearest_Cu_site_A": 0.05, "Bader_charge_e": -0.65}, "emptiest_Cu_site_before_it_was_emptied": {"neighbours_A": {"Cu": [2.53, 2.53, 2.53, 2.53, 2.53, 2.53, 2.53, 2.53, 2.53, 2.53, 2.53, 2.53]}, "next_atom_beyond_those_A": 3.58, "Voronoi_volume_A3": 11.4}, "nearest_atom_to_that_site_now_A": 2.48, "Ir_to_that_A": 2.48, "over_the_lowest_form_eV": {"r²SCAN": 0.12}}], "lowest_form_over_the_lowest_state_of_Ir_here_eV": {"r²SCAN": 1.1, "PBEsol": 1.21, "RPBE": 0.95}, "main_hops": [{"hop": 1, "between_forms": ["D", "D"], "atoms_that_move_A": [["Ir", 2.44]], "Ir_at_the_top": {"neighbours_A": {"Cu": [2.41, 2.42, 2.42, 2.42, 2.71, 2.71, 2.71, 2.71]}, "next_atom_beyond_those_A": 3.29, "Voronoi_volume_A3": 14.8, "Bader_charge_e": -0.54}, "top_over_its_two_ends_eV": {"r²SCAN": [1.42, 1.42]}, "top_over_the_lowest_form_eV": {"r²SCAN": 1.53}}], "lowest_route_in_any_direction": {"hops_in_a_repeat": 4, "repeat_A": 2.53, "highest_hop": 1, "migration_barrier_eV": {"r²SCAN": 1.53, "PBEsol": 1.52, "RPBE": 1.41}}}, {"defect": "Ir as an interstitial, or on a site beside an interstitial Cu atom", "not_calculated": "The learned potential put this defect's forms, and any routes that it found, over 1 eV above another's."}], "at_the_interface": [{"defect": "Ir on a site", "searched": {"PET-MAD": {"starts": 26, "forms": 10}, "r²SCAN": {"forms": 4}}, "forms": [{"form": "A", "Ir": {"height_A": -1.05, "neighbours_A": {"Cu": [2.49, 2.56, 2.59, 2.6, 2.6, 2.61, 2.62, 2.63, 2.65], "Ru": [2.56, 2.71, 2.78]}, "next_atom_beyond_those_A": 3.53, "Voronoi_volume_A3": 12.6, "from_the_nearest_Cu_site_A": 0.09, "Bader_charge_e": -0.6}, "over_the_lowest_form_eV": {"r²SCAN": 0.0}}, {"form": "B", "Ir": {"height_A": -1.07, "neighbours_A": {"Cu": [2.54, 2.54, 2.54, 2.59, 2.59, 2.6, 2.61, 2.61, 2.61], "Ru": [2.65, 2.66, 2.66]}, "next_atom_beyond_those_A": 3.66, "Voronoi_volume_A3": 12.4, "from_the_nearest_Cu_site_A": 0.02, "Bader_charge_e": -0.62}, "over_the_lowest_form_eV": {"r²SCAN": 0.03}}], "lowest_form_over_the_lowest_state_of_Ir_here_eV": {"r²SCAN": 0.0, "PBEsol": 0.0, "RPBE": 0.0}}, {"defect": "Ir in place of Cu, with one Cu vacancy", "searched": {"PET-MAD": {"starts": 280, "forms": 258, "paths": 253}, "r²SCAN": {"forms": 21, "paths": 9, "further_tops_looked_at": 3}}, "forms": [{"form": "A", "Ir": {"height_A": -1.05, "neighbours_A": {"Cu": [2.51, 2.56, 2.59, 2.6, 2.6, 2.6, 2.61, 2.64, 2.64], "Ru": [2.57, 2.72, 2.74]}, "next_atom_beyond_those_A": 3.53, "Voronoi_volume_A3": 12.6, "from_the_nearest_Cu_site_A": 0.13, "Bader_charge_e": -0.6}, "emptiest_Cu_site_before_it_was_emptied": {"height_A": -1.24, "neighbours_A": {"Cu": [2.44, 2.46, 2.49, 2.51, 2.51, 2.51, 2.53, 2.59, 2.6], "Ru": [2.47]}, "next_atom_beyond_those_A": 3.17, "Voronoi_volume_A3": 12.2}, "nearest_atom_to_that_site_now_A": 2.25, "Ir_to_that_A": 4.53, "over_the_lowest_form_eV": {"r²SCAN": 0.0}}, {"form": "B", "Ir": {"height_A": -1.04, "neighbours_A": {"Cu": [2.51, 2.54, 2.6, 2.6, 2.6, 2.61, 2.62, 2.64, 2.68], "Ru": [2.56, 2.73, 2.73]}, "next_atom_beyond_those_A": 3.56, "Voronoi_volume_A3": 12.7, "from_the_nearest_Cu_site_A": 0.14, "Bader_charge_e": -0.6}, "emptiest_Cu_site_before_it_was_emptied": {"height_A": -1.24, "neighbours_A": {"Cu": [2.44, 2.46, 2.49, 2.51, 2.51, 2.51, 2.53, 2.59, 2.6], "Ru": [2.47]}, "next_atom_beyond_those_A": 3.17, "Voronoi_volume_A3": 12.2}, "nearest_atom_to_that_site_now_A": 2.24, "Ir_to_that_A": 5.06, "over_the_lowest_form_eV": {"r²SCAN": 0.05}}, {"form": "C", "Ir": {"height_A": -1.07, "neighbours_A": {"Cu": [2.5, 2.53, 2.55, 2.57, 2.6, 2.6, 2.61, 2.64, 2.71], "Ru": [2.56, 2.64]}, "next_atom_beyond_those_A": 3.01, "Voronoi_volume_A3": 12.7, "from_the_nearest_Cu_site_A": 0.24, "Bader_charge_e": -0.6}, "emptiest_Cu_site_before_it_was_emptied": {"height_A": -1.24, "neighbours_A": {"Cu": [2.44, 2.46, 2.49, 2.51, 2.51, 2.51, 2.53, 2.59, 2.6], "Ru": [2.47]}, "next_atom_beyond_those_A": 3.17, "Voronoi_volume_A3": 12.2}, "nearest_atom_to_that_site_now_A": 2.09, "Ir_to_that_A": 4.07, "over_the_lowest_form_eV": {"r²SCAN": 0.07}}, {"form": "D", "Ir": {"height_A": -1.05, "neighbours_A": {"Cu": [2.55, 2.55, 2.55, 2.57, 2.58, 2.59, 2.64, 2.67], "Ru": [2.6, 2.63, 2.72]}, "next_atom_beyond_those_A": 3.51, "Voronoi_volume_A3": 13.6, "from_the_nearest_Cu_site_A": 0.14, "Bader_charge_e": -0.58}, "emptiest_Cu_site_before_it_was_emptied": {"height_A": -1.15, "neighbours_A": {"Cu": [2.44, 2.46, 2.47, 2.48, 2.52, 2.6, 2.6, 2.61, 2.63], "Ru": [2.51, 2.84, 3.04]}, "next_atom_beyond_those_A": 3.45, "Voronoi_volume_A3": 12.2}, "nearest_atom_to_that_site_now_A": 2.27, "Ir_to_that_A": 2.34, "over_the_lowest_form_eV": {"r²SCAN": 0.27}}, {"form": "E", "Ir": {"height_A": -1.07, "neighbours_A": {"Cu": [2.48, 2.49, 2.57, 2.6, 2.63, 2.72, 2.75, 2.75], "Ru": [2.52, 2.66]}, "next_atom_beyond_those_A": 3.04, "Voronoi_volume_A3": 14.3, "from_the_nearest_Cu_site_A": 0.42, "Bader_charge_e": -0.54}, "emptiest_Cu_site_before_it_was_emptied": {"height_A": -1.08, "neighbours_A": {"Cu": [2.47, 2.47, 2.47, 2.55, 2.55, 2.55, 2.6, 2.6, 2.6], "Ru": [2.68, 2.68, 2.68]}, "next_atom_beyond_those_A": 3.63, "Voronoi_volume_A3": 12.0}, "nearest_atom_to_that_site_now_A": 2.07, "Ir_to_that_A": 2.07, "over_the_lowest_form_eV": {"r²SCAN": 0.59}}], "lowest_form_over_the_lowest_state_of_Ir_here_eV": {"r²SCAN": 0.81, "PBEsol": 0.91, "RPBE": 0.77}, "main_hops": [{"hop": 1, "between_forms": ["E", "one that isn't listed"], "atoms_that_move_A": [["Cu", 2.25]], "Cu_at_the_top": {"height_A": -1.05, "neighbours_A": {"Cu": [2.36, 2.37, 2.38, 2.75, 2.85], "Ru": [2.55, 2.71, 2.72]}, "next_atom_beyond_those_A": 3.09, "Voronoi_volume_A3": 14.7, "Bader_charge_e": 0.11}, "top_over_the_lowest_form_eV": {"r²SCAN": 0.91}}, {"hop": 2, "between_forms": ["one that isn't listed", "one that isn't listed"], "atoms_that_move_A": [["Cu", 2.6]], "Cu_at_the_top": {"height_A": -1.11, "neighbours_A": {"Cu": [2.32, 2.33, 2.34, 2.69, 2.7, 2.9], "Ru": [2.5, 2.67]}, "next_atom_beyond_those_A": 3.12, "Voronoi_volume_A3": 14.4, "Bader_charge_e": 0.09}, "top_over_the_lowest_form_eV": {"r²SCAN": 0.95}}, {"hop": 3, "between_forms": ["E", "D"], "atoms_that_move_A": [["Ir", 1.94]], "Ir_at_the_top": {"height_A": -1.03, "neighbours_A": {"Cu": [2.44, 2.47, 2.48, 2.69, 2.81, 2.86, 2.87], "Ru": [2.57, 2.64, 2.7]}, "next_atom_beyond_those_A": 3.14, "Voronoi_volume_A3": 14.2, "Bader_charge_e": -0.51}, "top_over_its_two_ends_eV": {"r²SCAN": [0.44, 0.76]}, "top_over_the_lowest_form_eV": {"r²SCAN": 1.03}}], "lowest_route_along_[-101]": {"hops_in_a_repeat": 22, "repeat_A": {"[-101]": 6.32, "[1-21]": 6.57}, "highest_hop": 3, "migration_barrier_eV": {"r²SCAN": 1.03, "PBEsol": 1.01, "RPBE": 0.91}}, "lowest_route_along_[1-21]": {"hops_in_a_repeat": 22, "repeat_A": {"[-101]": 6.32, "[1-21]": 6.57}, "highest_hop": 3, "migration_barrier_eV": {"r²SCAN": 1.03, "PBEsol": 1.01, "RPBE": 0.91}}}, {"defect": "Ir as an interstitial, or on a site beside an interstitial Cu atom", "not_calculated": "The learned potential put this defect's forms, and any routes that it found, over 1 eV above another's."}], "result": {"in the perfect crystal": {"carried_in_r²SCAN_by": "Ir in place of Cu, with one Cu vacancy", "activation_energy_eV": {"r²SCAN": 2.64, "PBEsol": 2.73, "RPBE": 2.36}}, "along [-101]": {"carried_in_r²SCAN_by": "Ir in place of Cu, with one Cu vacancy", "activation_energy_eV": {"r²SCAN": 1.84, "PBEsol": 1.92, "RPBE": 1.68}}, "along [1-21]": {"carried_in_r²SCAN_by": "Ir in place of Cu, with one Cu vacancy", "activation_energy_eV": {"r²SCAN": 1.84, "PBEsol": 1.92, "RPBE": 1.68}}, "segregation_energy_eV_negative_if_bound": {"r²SCAN": -0.18, "PBEsol": -0.22, "RPBE": -0.19}, "easiest_top_over_the_lowest_state_in_the_perfect_crystal_eV": {"r²SCAN": 1.66, "PBEsol": 1.7, "RPBE": 1.48}, "easiest_direction_less_the_perfect_crystal_eV": {"r²SCAN": -0.8, "PBEsol": -0.81, "RPBE": -0.68}, "agreement": "The methods agree on the sign. In r²SCAN, PBEsol and RPBE the activation energy is lower along the interface. They span 0.13 eV, or 16% of the largest.", "with_the_segregation_energy_counted": {"about": "That difference plus the segregation energy is the change in the activation energy of the flux of Ir, while it's dilute and in equilibrium with the perfect crystal. A strongly bound one soon fills its sites, and then gains less.", "easiest_direction_less_the_perfect_crystal_eV": {"r²SCAN": -0.98, "PBEsol": -1.02, "RPBE": -0.87}, "agreement": "The methods agree on the sign. In r²SCAN, PBEsol and RPBE that flux has a lower activation energy along the interface. They span 0.15 eV, or 15% of the largest."}, "log10_rates": {"about": "The common logarithm of (kT/h) exp(−E/kT), per second, with that activation energy as E. The prefactor is assumed, and entropies and correlation are left out, so it may be off by a few powers of ten.", "at_100_C": {"easiest direction": {"r²SCAN": -12.0, "PBEsol": -13.0, "RPBE": -9.8, "spread": 3.2}, "perfect crystal": {"r²SCAN": -22.8, "PBEsol": -24.0, "RPBE": -19.0, "spread": 5.0}}, "at_400_C": {"easiest direction": {"r²SCAN": -0.6, "PBEsol": -1.2, "RPBE": 0.6, "spread": 1.8}, "perfect crystal": {"r²SCAN": -6.6, "PBEsol": -7.3, "RPBE": -4.5, "spread": 2.8}}}}, "structures": {"of": "Ir in place of Cu, with one Cu vacancy, at the interface, relaxed in r²SCAN", "cell_A": [[-3.7923, 15.3264, 0.0], [-11.3769, -10.9474, 0.0], [0.0, 0.0, 23.3596]], "interface_at_z_A": 11.68, "symbols": "Ru Ru Ru Ru Ru Ru Ru Ru Ru Ru Ru Ru Ru Ru Ru Ru Ru Ru Ru Ru Ru Ru Ru Ru Ru Ru Ru Ru Ru Ru Ru Ru Ru Ru Ru Ru Cu Cu Cu Cu Cu Cu Cu Cu Cu Cu Cu Cu Cu Cu Cu Cu Cu Cu Cu Cu Cu Cu Cu Cu Cu Cu Cu Cu Cu Cu Cu Cu Cu Cu Cu Cu Cu Cu Cu Ru Ru Ru Ru Ru Ru Ru Ru Ru Ru Ru Ru Ru Ru Ru Ru Ru Ru Ru Ru Ru Ru Ru Ru Ru Ru Ru Ru Ru Ru Ru Ru Ru Ru Ru Ru Ru Ru Ru Ru Ru Ru Ru Ru Ru Ru Ru Ru Ru Ru Ru Ru Ru Ru Ru Ru Ru Ru Ru Ru Ru Ru Ru Ru Ru Ru Ru Ru Ru Ru Ru Ru Ru Ru Ru Ru Ru Ru Ru Ru Ru Ru Ru Ru Ru Ru Ru Ru Ru Ru Ru Ru Ru Ru Ru Ru Ru Ru Ru Ru Ru Ru Ru Ru Ru Ru Ru Ru Cu Cu Cu Cu Cu Cu Cu Cu Cu Cu Cu Cu Cu Cu Cu Cu Cu Cu Cu Cu Cu Cu Cu Cu Cu Cu Cu Cu Cu Cu Cu Cu Cu Cu Cu Cu Cu Cu Cu Cu Cu Cu Cu Cu Cu Cu Cu Cu Cu Cu Cu Cu Cu Cu Cu Cu Cu Cu Cu Cu Cu Cu Cu Cu Cu Cu Cu Cu Cu Cu Cu Cu Cu Cu Cu Cu Cu Cu Cu Cu Cu Cu Cu Cu Cu Cu Cu Cu Cu Cu Cu Cu Cu Cu Cu Cu Cu Cu Cu Cu Cu Cu Cu Cu Cu Cu Cu Cu Cu Cu Cu Cu Cu Cu Cu Cu Cu Cu Cu Cu Cu Cu Cu Cu Cu Cu Cu Cu Cu Cu Cu Cu Cu Cu Cu Cu Cu Cu Cu Cu Cu Cu Cu Cu Cu Cu Cu Cu Cu Cu Cu Cu Cu Cu Cu Cu Cu Cu Cu Cu Cu Cu Cu Cu Cu Cu Cu Cu Cu Cu Cu Cu Cu Cu Cu Cu Cu Cu Cu Cu Cu Cu Cu Cu Cu Cu Cu Cu Cu Cu Cu Cu Cu Cu Cu Cu Cu Cu Cu Cu Cu Cu Cu Cu Cu Cu Cu Cu Cu Cu Cu Cu Cu Cu Cu Cu Cu Cu Cu Cu Cu Cu Cu Cu Cu Cu Cu Cu Cu Cu Cu Cu Ir", "lowest_form_A": [[-15.15, 4.38, 19.22], [-3.14, 3.22, 19.2], [-2.56, 0.69, 19.21], [-8.22, 4.76, 19.21], [-5.67, 4.04, 19.2], [-5.11, 1.44, 19.2], [-10.78, 5.44, 19.21], [-7.6, 2.21, 19.21], [-6.98, -0.37, 19.22], [-12.61, 3.62, 19.21], [-10.09, 2.89, 19.21], [-9.49, 0.32, 19.22], [-6.3, 6.56, 19.22], [5.71, 5.42, 19.2], [6.29, 2.88, 19.21], [0.62, 6.95, 19.21], [3.18, 6.23, 19.2], [3.74, 3.63, 19.2], [-1.93, 7.63, 19.21], [1.25, 4.4, 19.21], [1.86, 1.82, 19.22], [-3.76, 5.81, 19.21], [-1.25, 5.08, 19.21], [-0.64, 2.51, 19.22], [-12.62, 13.13, 19.22], [-0.62, 11.98, 19.2], [-0.04, 9.44, 19.21], [-5.7, 13.52, 19.21], [-3.14, 12.8, 19.2], [-2.58, 10.2, 19.2], [-8.25, 14.2, 19.21], [-5.07, 10.97, 19.21], [-4.46, 8.39, 19.22], [-10.09, 12.38, 19.21], [-7.57, 11.64, 19.21], [-6.96, 9.08, 19.22], [-2.05, 1.56, 21.5], [-12.31, 1.55, 21.6], [-13.63, 3.63, 21.5], [-8.44, -0.75, 21.44], [-9.72, 1.51, 21.48], [-11.02, 3.68, 21.46], [-5.84, -0.76, 21.48], [-7.1, 1.33, 21.5], [-8.45, 3.56, 21.46], [-3.31, -0.72, 21.46], [-4.51, 1.46, 21.6], [-5.96, 3.51, 21.6], [-7.22, 5.77, 21.48], [6.8, 3.75, 21.5], [-3.46, 3.74, 21.6], [-4.78, 5.82, 21.5], [0.41, 1.44, 21.44], [-0.87, 3.7, 21.48], [-2.17, 5.87, 21.46], [3.01, 1.43, 21.48], [1.75, 3.52, 21.5], [0.4, 5.75, 21.46], [5.54, 1.46, 21.46], [4.34, 3.64, 21.6], [2.89, 5.7, 21.6], [1.63, 7.96, 21.48], [0.48, 10.32, 21.5], [-9.78, 10.31, 21.6], [-11.1, 12.38, 21.5], [-5.91, 8.01, 21.44], [-7.19, 10.26, 21.48], [-8.49, 12.44, 21.46], [-3.31, 8.0, 21.48], [-4.57, 10.09, 21.5], [-5.92, 12.32, 21.46], [-0.78, 8.03, 21.46], [-1.98, 10.21, 21.6], [-3.43, 12.26, 21.6], [-4.69, 14.53, 21.48], [-1.04, 1.08, 12.82], [-4.24, 4.38, 12.84], [-3.57, 1.83, 12.83], [-9.23, 5.85, 12.83], [-6.71, 5.07, 12.83], [-6.11, 2.51, 12.83], [-5.47, 0.01, 12.83], [-8.64, 3.28, 12.72], [-8.05, 0.7, 12.81], [-7.38, -1.81, 12.82], [-11.19, 4.06, 12.81], [-10.56, 1.48, 12.81], [-6.32, 6.56, 14.95], [-3.17, 3.27, 14.96], [-2.54, 0.72, 14.95], [-8.22, 4.73, 14.89], [-5.69, 4.0, 14.95], [-5.06, 1.45, 14.96], [-10.75, 5.47, 14.92], [-7.6, 2.18, 14.9], [-6.96, -0.37, 14.94], [-12.65, 3.64, 14.94], [-10.11, 2.92, 14.88], [-9.49, 0.36, 14.94], [-1.06, 1.08, 17.1], [-4.21, 4.37, 17.11], [-3.59, 1.8, 17.12], [-9.28, 5.81, 17.07], [-6.75, 5.1, 17.09], [-6.13, 2.55, 17.11], [-5.49, -0.02, 17.1], [-8.65, 3.28, 17.06], [-8.02, 0.73, 17.09], [-13.69, 4.73, 17.1], [-11.16, 4.0, 17.08], [-10.54, 1.45, 17.1], [7.81, 3.27, 12.82], [4.61, 6.57, 12.83], [5.28, 4.02, 12.83], [-0.38, 8.04, 12.83], [2.12, 7.26, 12.83], [2.73, 4.7, 12.83], [3.38, 2.2, 12.83], [0.19, 5.44, 12.84], [0.81, 2.89, 12.82], [1.47, 0.38, 12.82], [-2.34, 6.24, 12.83], [-1.73, 3.66, 12.82], [2.53, 8.74, 14.94], [5.68, 5.46, 14.96], [6.32, 2.91, 14.95], [0.63, 6.92, 14.92], [3.16, 6.18, 14.96], [3.79, 3.64, 14.96], [-1.9, 7.66, 14.93], [1.26, 4.36, 14.93], [1.89, 1.82, 14.94], [-3.8, 5.83, 14.94], [-1.28, 5.1, 14.92], [-0.65, 2.54, 14.94], [7.79, 3.26, 17.1], [4.64, 6.56, 17.11], [5.26, 3.99, 17.12], [-0.43, 8.01, 17.08], [2.1, 7.29, 17.1], [2.72, 4.74, 17.11], [3.36, 2.17, 17.1], [0.2, 5.47, 17.08], [0.83, 2.91, 17.1], [-4.84, 6.92, 17.1], [-2.31, 6.19, 17.08], [-1.69, 3.64, 17.1], [1.5, 9.83, 12.83], [-1.73, 13.15, 12.83], [-1.04, 10.59, 12.81], [-6.7, 14.6, 12.83], [-4.21, 13.82, 12.84], [-3.6, 11.26, 12.84], [-2.94, 8.77, 12.82], [-6.13, 12.0, 12.84], [-5.51, 9.46, 12.82], [-4.84, 6.94, 12.82], [-8.66, 12.81, 12.83], [-8.05, 10.23, 12.83], [-3.8, 15.31, 14.94], [-0.64, 12.03, 14.96], [-0.0, 9.48, 14.95], [-5.69, 13.48, 14.92], [-3.16, 12.75, 14.96], [-2.52, 10.21, 14.95], [-8.22, 14.23, 14.93], [-5.06, 10.93, 14.94], [-4.43, 8.39, 14.94], [-10.12, 12.4, 14.94], [-7.6, 11.66, 14.92], [-6.96, 9.11, 14.94], [1.47, 9.84, 17.11], [-1.68, 13.12, 17.12], [-1.06, 10.56, 17.12], [-6.75, 14.57, 17.08], [-4.22, 13.86, 17.1], [-3.59, 11.3, 17.12], [-2.96, 8.74, 17.1], [-6.12, 12.03, 17.08], [-5.49, 9.48, 17.1], [-11.17, 13.49, 17.1], [-8.64, 12.76, 17.08], [-8.01, 10.2, 17.1], [-0.84, 0.67, 0.18], [-10.98, 0.71, 0.23], [-12.25, 2.93, 0.24], [-7.17, -1.48, 0.18], [-8.46, 0.68, 0.18], [-9.73, 2.89, 0.2], [-10.95, 5.09, 0.2], [-5.89, 0.68, 0.23], [-7.21, 2.84, 0.24], [-8.43, 5.04, 0.2], [-3.33, 0.68, 0.24], [-4.65, 2.88, 0.28], [-5.92, 5.05, 0.23], [-14.76, 4.32, 2.26], [-9.72, -0.07, 2.27], [-10.98, 2.13, 2.28], [-12.24, 4.34, 2.28], [-7.19, -0.05, 2.27], [-8.47, 2.12, 2.28], [-9.71, 4.31, 2.27], [-4.65, -0.06, 2.28], [-5.93, 2.12, 2.31], [-7.18, 4.3, 2.28], [-2.11, -0.08, 2.27], [-3.38, 2.12, 2.3], [-4.66, 4.32, 2.31], [-10.98, 3.57, 4.34], [-5.93, -0.8, 4.34], [-7.2, 1.38, 4.36], [-8.46, 3.56, 4.34], [-3.4, -0.82, 4.33], [-4.67, 1.38, 4.36], [-5.93, 3.56, 4.37], [-7.18, 5.75, 4.34], [-2.13, 1.36, 4.34], [-12.24, 1.37, 4.35], [-13.5, 3.57, 4.35], [-8.46, -0.81, 4.35], [-9.73, 1.37, 4.34], [-9.72, 2.8, 6.4], [-10.99, 5.01, 6.39], [-5.95, 0.64, 6.42], [-7.2, 2.82, 6.43], [-8.45, 5.01, 6.39], [-3.42, 0.62, 6.4], [-4.67, 2.81, 6.42], [-5.92, 5.01, 6.43], [-0.87, 0.6, 6.41], [-10.99, 0.6, 6.41], [-12.24, 2.81, 6.41], [-7.2, -1.55, 6.43], [-8.48, 0.62, 6.43], [-8.46, 2.09, 8.5], [-9.71, 4.25, 8.41], [-4.73, -0.11, 8.46], [-5.95, 2.1, 8.5], [-7.22, 4.27, 8.5], [-2.18, -0.13, 8.45], [-3.44, 2.04, 8.48], [-4.67, 4.24, 8.51], [-14.76, 4.25, 8.5], [-9.74, -0.17, 8.5], [-10.96, 2.02, 8.45], [-12.22, 4.23, 8.49], [-7.23, -0.1, 8.52], [-7.35, 5.75, 10.53], [-9.56, 1.25, 10.53], [-13.5, 3.49, 10.57], [-5.99, -0.97, 10.56], [-10.74, 3.39, 10.48], [-3.56, -0.91, 10.46], [-7.15, 1.4, 10.56], [-4.74, 1.31, 10.58], [-2.23, 1.32, 10.56], [-6.01, 3.62, 10.57], [-8.46, -0.9, 10.59], [8.01, 2.86, 0.18], [-2.13, 2.9, 0.23], [-3.4, 5.12, 0.24], [1.68, 0.71, 0.18], [0.39, 2.87, 0.18], [-0.88, 5.08, 0.19], [-2.1, 7.27, 0.2], [2.96, 2.87, 0.22], [1.64, 5.03, 0.23], [0.42, 7.23, 0.19], [5.52, 2.87, 0.24], [4.2, 5.07, 0.28], [2.93, 7.24, 0.22], [-5.91, 6.51, 2.27], [-0.86, 2.11, 2.26], [-2.14, 4.32, 2.28], [-3.39, 6.53, 2.28], [1.66, 2.13, 2.26], [0.38, 4.3, 2.27], [-0.86, 6.5, 2.26], [4.2, 2.13, 2.28], [2.92, 4.31, 2.3], [1.67, 6.5, 2.28], [6.74, 2.11, 2.28], [5.46, 4.31, 2.3], [4.19, 6.52, 2.3], [-2.14, 5.75, 4.34], [2.92, 1.38, 4.34], [1.65, 3.56, 4.34], [0.39, 5.74, 4.32], [5.46, 1.37, 4.34], [4.18, 3.57, 4.35], [2.92, 5.76, 4.35], [1.67, 7.94, 4.34], [6.72, 3.55, 4.34], [-3.4, 3.56, 4.36], [-4.66, 5.76, 4.36], [0.4, 1.36, 4.34], [-0.88, 3.55, 4.33], [-0.88, 4.98, 6.38], [-2.16, 7.19, 6.39], [2.9, 2.82, 6.41], [1.65, 5.0, 6.39], [0.38, 7.18, 6.37], [5.44, 2.82, 6.4], [4.18, 5.01, 6.42], [2.93, 7.2, 6.4], [7.98, 2.81, 6.41], [-2.14, 2.78, 6.41], [-3.4, 4.99, 6.42], [1.67, 0.62, 6.43], [0.38, 2.79, 6.41], [0.4, 4.23, 8.43], [-0.9, 6.4, 8.4], [4.14, 2.07, 8.46], [2.91, 4.28, 8.48], [1.67, 6.46, 8.42], [6.68, 2.07, 8.45], [5.42, 4.25, 8.48], [4.2, 6.45, 8.49], [-5.95, 6.44, 8.52], [-0.88, 2.02, 8.49], [-2.14, 4.18, 8.45], [-3.42, 6.41, 8.48], [1.65, 2.06, 8.51], [1.56, 7.94, 10.5], [-3.4, 3.45, 10.59], [-0.75, 3.47, 10.52], [-4.72, 5.66, 10.58], [2.89, 1.21, 10.56], [-2.12, 5.52, 10.47], [5.33, 1.26, 10.45], [1.73, 3.55, 10.55], [4.13, 3.5, 10.58], [0.42, 5.74, 10.4], [6.63, 3.5, 10.56], [2.92, 5.79, 10.56], [0.4, 1.32, 10.59], [1.69, 9.43, 0.18], [-8.45, 9.46, 0.22], [-9.72, 11.69, 0.24], [-4.64, 7.28, 0.18], [-5.93, 9.44, 0.18], [-7.2, 11.64, 0.19], [-8.42, 13.84, 0.2], [-3.36, 9.44, 0.22], [-4.68, 11.6, 0.23], [-5.9, 13.8, 0.19], [-0.81, 9.44, 0.24], [-2.12, 11.64, 0.28], [-3.39, 13.81, 0.22], [-12.23, 13.08, 2.27], [-7.19, 8.68, 2.26], [-8.46, 10.89, 2.28], [-9.71, 13.1, 2.28], [-4.66, 8.7, 2.26], [-5.94, 10.87, 2.27], [-7.18, 13.07, 2.26], [-2.12, 8.7, 2.28], [-3.4, 10.88, 2.3], [-4.65, 13.06, 2.27], [0.42, 8.68, 2.27], [-0.86, 10.88, 2.3], [-2.12, 13.08, 2.3], [-8.46, 12.33, 4.33], [-3.41, 7.95, 4.35], [-4.67, 10.13, 4.34], [-5.93, 12.32, 4.32], [-0.87, 7.94, 4.33], [-2.14, 10.13, 4.35], [-3.4, 12.32, 4.35], [-4.65, 14.5, 4.33], [0.4, 10.12, 4.34], [-9.72, 10.13, 4.35], [-10.98, 12.34, 4.35], [-5.93, 7.94, 4.34], [-7.2, 10.12, 4.33], [-7.2, 11.56, 6.38], [-8.47, 13.77, 6.39], [-3.42, 9.39, 6.42], [-4.67, 11.58, 6.4], [-5.93, 13.76, 6.38], [-0.89, 9.37, 6.4], [-2.14, 11.57, 6.41], [-3.38, 13.76, 6.41], [1.65, 9.37, 6.42], [-8.46, 9.37, 6.4], [-9.72, 11.58, 6.41], [-4.67, 7.2, 6.43], [-5.94, 9.37, 6.41], [-5.92, 10.83, 8.44], [-7.21, 13.01, 8.4], [-2.2, 8.62, 8.46], [-3.42, 10.85, 8.48], [-4.64, 13.05, 8.43], [0.34, 8.6, 8.44], [-0.9, 10.79, 8.47], [-2.11, 13.01, 8.48], [-12.25, 13.01, 8.49], [-7.21, 8.61, 8.49], [-8.45, 10.78, 8.44], [-9.73, 13.0, 8.47], [-4.7, 8.64, 8.51], [-4.77, 14.58, 10.52], [-9.68, 10.03, 10.59], [-7.06, 10.06, 10.53], [-10.99, 12.23, 10.57], [-3.48, 7.78, 10.56], [-8.4, 12.14, 10.46], [-1.04, 7.76, 10.46], [-4.61, 10.14, 10.55], [-2.21, 10.03, 10.57], [-5.89, 12.36, 10.41], [0.29, 9.95, 10.56], [-3.42, 12.38, 10.56], [-5.95, 7.88, 10.6], [-12.16, 1.27, 10.63]], "top_of_the_easiest_route_A": [[-15.15, 4.38, 19.22], [-3.14, 3.22, 19.2], [-2.56, 0.69, 19.21], [-8.22, 4.76, 19.21], [-5.67, 4.04, 19.2], [-5.11, 1.44, 19.2], [-10.78, 5.44, 19.21], [-7.6, 2.21, 19.21], [-6.98, -0.37, 19.22], [-12.61, 3.62, 19.21], [-10.09, 2.89, 19.21], [-9.49, 0.32, 19.22], [-6.3, 6.56, 19.22], [5.71, 5.42, 19.2], [6.29, 2.88, 19.21], [0.62, 6.95, 19.21], [3.18, 6.23, 19.2], [3.74, 3.63, 19.2], [-1.93, 7.63, 19.21], [1.25, 4.4, 19.21], [1.86, 1.82, 19.22], [-3.76, 5.81, 19.21], [-1.25, 5.08, 19.21], [-0.64, 2.51, 19.22], [-12.62, 13.13, 19.22], [-0.62, 11.98, 19.2], [-0.04, 9.44, 19.21], [-5.7, 13.52, 19.21], [-3.14, 12.8, 19.2], [-2.58, 10.2, 19.2], [-8.25, 14.2, 19.21], [-5.07, 10.97, 19.21], [-4.46, 8.39, 19.22], [-10.09, 12.38, 19.21], [-7.57, 11.64, 19.21], [-6.96, 9.08, 19.22], [-2.05, 1.56, 21.5], [-12.31, 1.55, 21.6], [-13.63, 3.63, 21.5], [-8.44, -0.75, 21.44], [-9.72, 1.51, 21.48], [-11.02, 3.68, 21.46], [-5.84, -0.76, 21.48], [-7.1, 1.33, 21.5], [-8.45, 3.56, 21.46], [-3.31, -0.72, 21.46], [-4.51, 1.46, 21.6], [-5.96, 3.51, 21.6], [-7.22, 5.77, 21.48], [6.8, 3.75, 21.5], [-3.46, 3.74, 21.6], [-4.78, 5.82, 21.5], [0.41, 1.44, 21.44], [-0.87, 3.7, 21.48], [-2.17, 5.87, 21.46], [3.01, 1.43, 21.48], [1.75, 3.52, 21.5], [0.4, 5.75, 21.46], [5.54, 1.46, 21.46], [4.34, 3.64, 21.6], [2.89, 5.7, 21.6], [1.63, 7.96, 21.48], [0.48, 10.32, 21.5], [-9.78, 10.31, 21.6], [-11.1, 12.38, 21.5], [-5.91, 8.01, 21.44], [-7.19, 10.26, 21.48], [-8.49, 12.44, 21.46], [-3.31, 8.0, 21.48], [-4.57, 10.09, 21.5], [-5.92, 12.32, 21.46], [-0.78, 8.03, 21.46], [-1.98, 10.21, 21.6], [-3.43, 12.26, 21.6], [-4.69, 14.53, 21.48], [-1.05, 1.08, 12.83], [-4.23, 4.36, 12.83], [-3.57, 1.83, 12.84], [-9.26, 5.85, 12.84], [-6.74, 5.1, 12.76], [-6.12, 2.53, 12.82], [-5.48, 0.02, 12.83], [-8.66, 3.25, 12.72], [-8.04, 0.71, 12.8], [-7.38, -1.82, 12.81], [-11.21, 4.06, 12.82], [-10.57, 1.47, 12.81], [-6.33, 6.56, 14.94], [-3.18, 3.28, 14.96], [-2.54, 0.73, 14.96], [-8.22, 4.73, 14.88], [-5.71, 4.01, 14.93], [-5.07, 1.46, 14.96], [-10.75, 5.47, 14.92], [-7.6, 2.19, 14.91], [-6.96, -0.37, 14.94], [-12.65, 3.64, 14.94], [-10.12, 2.92, 14.89], [-9.5, 0.36, 14.94], [-1.06, 1.08, 17.1], [-4.22, 4.37, 17.12], [-3.6, 1.81, 17.12], [-9.28, 5.82, 17.08], [-6.76, 5.1, 17.1], [-6.13, 2.56, 17.11], [-5.49, -0.01, 17.1], [-8.65, 3.28, 17.06], [-8.02, 0.73, 17.09], [-13.7, 4.73, 17.1], [-11.16, 4.0, 17.07], [-10.54, 1.45, 17.09], [7.77, 3.34, 12.83], [4.61, 6.56, 12.83], [5.26, 4.03, 12.85], [-0.39, 8.03, 12.83], [2.1, 7.25, 12.83], [2.71, 4.7, 12.83], [3.38, 2.2, 12.83], [0.17, 5.44, 12.83], [0.81, 2.88, 12.81], [1.46, 0.37, 12.82], [-2.37, 6.25, 12.81], [-1.73, 3.66, 12.84], [2.52, 8.74, 14.94], [5.68, 5.47, 14.97], [6.31, 2.92, 14.95], [0.62, 6.92, 14.91], [3.15, 6.19, 14.95], [3.78, 3.65, 14.96], [-1.91, 7.66, 14.92], [1.25, 4.36, 14.93], [1.89, 1.82, 14.94], [-3.81, 5.84, 14.93], [-1.29, 5.1, 14.92], [-0.65, 2.55, 14.94], [7.78, 3.26, 17.11], [4.63, 6.56, 17.12], [5.25, 3.99, 17.12], [-0.43, 8.01, 17.08], [2.1, 7.29, 17.1], [2.72, 4.74, 17.11], [3.36, 2.17, 17.1], [0.2, 5.47, 17.07], [0.83, 2.91, 17.1], [-4.85, 6.92, 17.1], [-2.32, 6.19, 17.07], [-1.69, 3.64, 17.1], [1.5, 9.84, 12.81], [-1.72, 13.13, 12.84], [-1.04, 10.59, 12.83], [-6.71, 14.61, 12.84], [-4.2, 13.82, 12.84], [-3.6, 11.27, 12.83], [-2.96, 8.78, 12.81], [-6.15, 12.03, 12.85], [-5.5, 9.49, 12.85], [-4.84, 6.95, 12.75], [-8.68, 12.82, 12.81], [-8.05, 10.25, 12.83], [-3.8, 15.31, 14.94], [-0.64, 12.03, 14.96], [-0.01, 9.48, 14.94], [-5.7, 13.49, 14.92], [-3.16, 12.76, 14.96], [-2.54, 10.22, 14.95], [-8.23, 14.24, 14.92], [-5.07, 10.94, 14.93], [-4.44, 8.38, 14.93], [-10.12, 12.4, 14.94], [-7.61, 11.68, 14.93], [-6.97, 9.12, 14.97], [1.46, 9.84, 17.1], [-1.68, 13.12, 17.12], [-1.06, 10.56, 17.11], [-6.75, 14.58, 17.08], [-4.22, 13.86, 17.1], [-3.6, 11.31, 17.11], [-2.96, 8.74, 17.09], [-6.12, 12.04, 17.08], [-5.49, 9.48, 17.11], [-11.17, 13.49, 17.1], [-8.64, 12.76, 17.08], [-8.01, 10.21, 17.1], [-0.82, 0.67, 0.18], [-10.96, 0.7, 0.23], [-12.23, 2.92, 0.25], [-7.15, -1.49, 0.18], [-8.44, 0.67, 0.18], [-9.72, 2.88, 0.2], [-10.93, 5.08, 0.2], [-5.88, 0.68, 0.22], [-7.2, 2.83, 0.24], [-8.42, 5.03, 0.2], [-3.32, 0.67, 0.23], [-4.63, 2.87, 0.28], [-5.91, 5.04, 0.22], [-14.72, 4.31, 2.27], [-9.68, -0.08, 2.28], [-10.95, 2.12, 2.3], [-12.2, 4.33, 2.29], [-7.16, -0.07, 2.27], [-8.44, 2.1, 2.28], [-9.68, 4.3, 2.28], [-4.61, -0.07, 2.28], [-5.9, 2.1, 2.29], [-7.15, 4.29, 2.28], [-2.07, -0.09, 2.27], [-3.35, 2.11, 2.29], [-4.62, 4.31, 2.29], [-10.94, 3.55, 4.36], [-5.87, -0.82, 4.35], [-7.15, 1.35, 4.35], [-8.41, 3.54, 4.35], [-3.35, -0.84, 4.33], [-4.62, 1.35, 4.35], [-5.88, 3.53, 4.33], [-7.14, 5.72, 4.33], [-2.08, 1.35, 4.34], [-12.2, 1.36, 4.37], [-13.46, 3.56, 4.36], [-8.4, -0.83, 4.36], [-9.68, 1.35, 4.36], [-9.67, 2.79, 6.42], [-10.93, 4.98, 6.43], [-5.88, 0.61, 6.42], [-7.14, 2.78, 6.4], [-8.39, 4.97, 6.42], [-3.35, 0.59, 6.4], [-4.6, 2.78, 6.41], [-5.84, 4.95, 6.34], [-0.81, 0.59, 6.42], [-10.93, 0.59, 6.42], [-12.19, 2.8, 6.44], [-7.11, -1.57, 6.45], [-8.4, 0.6, 6.44], [-8.39, 2.09, 8.51], [-9.63, 4.24, 8.49], [-4.63, -0.16, 8.47], [-5.86, 2.07, 8.49], [-7.06, 4.22, 8.43], [-2.11, -0.18, 8.44], [-3.36, 2.01, 8.48], [-4.53, 4.2, 8.46], [-14.7, 4.23, 8.51], [-9.66, -0.16, 8.5], [-10.91, 2.01, 8.48], [-12.15, 4.23, 8.54], [-7.13, -0.1, 8.54], [-12.13, 1.29, 10.59], [-9.53, 1.23, 10.54], [-13.43, 3.46, 10.58], [-5.9, -0.98, 10.56], [-10.68, 3.32, 10.53], [-3.48, -1.07, 10.46], [-7.11, 1.51, 10.57], [-4.7, 1.27, 10.58], [-8.06, 4.64, 10.59], [-2.22, 1.19, 10.57], [-5.79, 3.69, 10.57], [-8.36, -0.86, 10.59], [8.02, 2.86, 0.18], [-2.11, 2.89, 0.22], [-3.38, 5.11, 0.24], [1.7, 0.7, 0.18], [0.41, 2.86, 0.18], [-0.86, 5.07, 0.19], [-2.08, 7.27, 0.19], [2.97, 2.87, 0.23], [1.66, 5.02, 0.24], [0.44, 7.22, 0.19], [5.53, 2.86, 0.24], [4.22, 5.06, 0.29], [2.94, 7.24, 0.23], [-5.88, 6.49, 2.26], [-0.83, 2.1, 2.27], [-2.1, 4.31, 2.28], [-3.35, 6.52, 2.26], [1.69, 2.12, 2.28], [0.42, 4.3, 2.27], [-0.83, 6.5, 2.26], [4.23, 2.12, 2.29], [2.96, 4.3, 2.31], [1.7, 6.48, 2.28], [6.77, 2.1, 2.28], [5.49, 4.3, 2.31], [4.23, 6.5, 2.31], [-2.08, 5.75, 4.32], [2.97, 1.36, 4.36], [1.7, 3.55, 4.35], [0.44, 5.74, 4.32], [5.5, 1.35, 4.36], [4.24, 3.54, 4.37], [2.98, 5.74, 4.36], [1.73, 7.93, 4.34], [6.76, 3.53, 4.36], [-3.35, 3.54, 4.34], [-4.61, 5.74, 4.32], [0.45, 1.36, 4.35], [-0.83, 3.54, 4.33], [-0.82, 4.98, 6.38], [-2.07, 7.19, 6.37], [2.95, 2.81, 6.42], [1.71, 5.0, 6.4], [0.46, 7.19, 6.37], [5.51, 2.77, 6.45], [4.25, 4.98, 6.44], [3.01, 7.19, 6.41], [8.04, 2.74, 6.41], [-2.08, 2.78, 6.4], [-3.33, 4.98, 6.39], [1.72, 0.61, 6.44], [0.43, 2.79, 6.41], [0.44, 4.26, 8.45], [-0.79, 6.44, 8.39], [4.16, 2.08, 8.45], [2.95, 4.29, 8.48], [1.76, 6.49, 8.42], [6.8, 1.95, 8.6], [5.48, 4.18, 8.51], [4.29, 6.42, 8.5], [-5.75, 6.33, 8.35], [-0.85, 2.0, 8.49], [-2.05, 4.19, 8.45], [-3.26, 6.42, 8.44], [1.66, 2.08, 8.5], [1.66, 8.04, 10.51], [-3.24, 3.37, 10.6], [-0.71, 3.42, 10.54], [-4.25, 5.58, 10.54], [2.7, 1.28, 10.57], [-1.84, 5.54, 10.49], [5.02, 1.28, 10.52], [1.69, 3.61, 10.55], [4.05, 3.55, 10.6], [0.57, 5.84, 10.42], [6.44, 3.29, 10.64], [3.01, 5.84, 10.57], [0.33, 1.26, 10.6], [1.71, 9.43, 0.18], [-8.43, 9.46, 0.23], [-9.7, 11.68, 0.24], [-4.63, 7.27, 0.18], [-5.92, 9.43, 0.18], [-7.19, 11.64, 0.2], [-8.4, 13.84, 0.2], [-3.35, 9.44, 0.22], [-4.66, 11.59, 0.24], [-5.89, 13.79, 0.19], [-0.79, 9.43, 0.23], [-2.1, 11.63, 0.29], [-3.38, 13.8, 0.23], [-12.19, 13.07, 2.27], [-7.16, 8.67, 2.27], [-8.43, 10.88, 2.29], [-9.67, 13.08, 2.28], [-4.63, 8.69, 2.26], [-5.91, 10.86, 2.27], [-7.15, 13.06, 2.27], [-2.08, 8.69, 2.27], [-3.37, 10.87, 2.3], [-4.62, 13.05, 2.28], [0.46, 8.67, 2.27], [-0.82, 10.87, 2.31], [-2.09, 13.07, 2.31], [-8.4, 12.3, 4.34], [-3.35, 7.94, 4.32], [-4.63, 10.11, 4.35], [-5.88, 12.29, 4.33], [-0.81, 7.94, 4.32], [-2.09, 10.12, 4.36], [-3.36, 12.3, 4.36], [-4.61, 14.49, 4.34], [0.45, 10.11, 4.35], [-9.67, 10.11, 4.37], [-10.92, 12.32, 4.36], [-5.88, 7.92, 4.33], [-7.15, 10.1, 4.34], [-7.14, 11.51, 6.4], [-8.39, 13.73, 6.4], [-3.38, 9.37, 6.42], [-4.63, 11.54, 6.42], [-5.87, 13.73, 6.38], [-0.83, 9.37, 6.4], [-2.1, 11.56, 6.43], [-3.33, 13.75, 6.41], [1.73, 9.36, 6.42], [-8.4, 9.31, 6.42], [-9.64, 11.54, 6.43], [-4.58, 7.18, 6.37], [-5.9, 9.32, 6.43], [-5.9, 10.71, 8.5], [-7.12, 12.92, 8.42], [-2.14, 8.64, 8.45], [-3.38, 10.81, 8.5], [-4.58, 13.0, 8.43], [0.43, 8.64, 8.44], [-0.85, 10.8, 8.49], [-2.06, 13.0, 8.49], [-12.13, 13.01, 8.51], [-7.15, 8.44, 8.51], [-8.37, 10.68, 8.48], [-9.6, 12.95, 8.51], [-4.66, 8.56, 8.53], [-4.71, 14.47, 10.5], [-9.62, 9.96, 10.61], [-6.96, 9.58, 10.62], [-10.84, 12.23, 10.58], [-3.45, 7.8, 10.54], [-8.17, 11.91, 10.54], [-0.96, 7.84, 10.43], [-4.54, 10.06, 10.58], [-2.14, 10.05, 10.57], [-5.74, 12.21, 10.43], [0.35, 10.07, 10.55], [-3.29, 12.34, 10.57], [-6.42, 6.77, 10.65]]}, "run_times": ["search for forms and paths on the learned potential PET-MAD, 8 runs (107 to 417 atoms): 2 to 4,444 s each on 8 vCPUs (AMD EPYC, Intel Xeon).", "search for forms and paths on the learned potential PET-MAD, 2 runs (416 to 418 atoms): 4,928 to 11,623 s each on 60 vCPUs (AMD EPYC).", "force constants on the learned potential PET-MAD, from which DFT's optimiser starts, 17 runs (416 to 417 atoms): 70 to 201 s each on 32 vCPUs (AMD EPYC, Intel Xeon).", "r²SCAN relaxations of forms, paths and saddles in the DFT code, 18 runs (416 to 417 atoms): 54 to 280 s each on one H100.", "search for forms and paths on the learned potential PET-MAD, 6 runs (416 to 417 atoms): 5 to 881 s each on 32 vCPUs (AMD EPYC, Intel Xeon).", "r²SCAN single point, with a search for lower electronic states, in the DFT code, 17 runs (107 to 417 atoms): 41 to 529 s each on one H100.", "PBEsol stresses of the perfect crystal, for its lattice, in the DFT code (1 atoms): 4 s on 16 vCPUs (AMD EPYC).", "PBEsol single point, with a search for lower electronic states, in the DFT code, 6 runs (416 to 417 atoms): 72 to 81 s each on one H100.", "RPBE stresses of the perfect crystal, for its lattice, in the DFT code (1 atoms): 5 s on 16 vCPUs (AMD EPYC).", "RPBE single point, with a search for lower electronic states, in the DFT code, 6 runs (416 to 417 atoms): 84 to 99 s each on one H100.", "r²SCAN relaxations of forms, paths and saddles in the DFT code, 7 runs (107 to 108 atoms): 283 to 563 s each on 8 vCPUs (AMD EPYC 9755).", "PBEsol single point, with a search for lower electronic states, in the DFT code, 5 runs (107 to 108 atoms): 311 to 838 s each on 8 vCPUs (AMD EPYC, AMD EPYC 9755).", "RPBE single point, with a search for lower electronic states, in the DFT code, 5 runs (107 to 108 atoms): 339 to 964 s each on 8 vCPUs (AMD EPYC, AMD EPYC 9755).", "r²SCAN single point, with a search for lower electronic states, in the DFT code (108 atoms): 474 s on 16 vCPUs (AMD EPYC)."]}